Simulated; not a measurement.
{"formula": "Sr2Pt4InSb3", "space_group": "P-4m2", "property": "relaxed structure and formation energy", "method": {"name": "r²SCAN", "program": "our DFT code", "known_error": "On compounds other than oxides and halides in our tests, it missed measured formation enthalpies by 0.06 eV per atom and volumes by 1.6% on average. Its competing phases and elements may have used any of our builds. Put on one zero, their energies agreed within 0.13 meV per atom in nine of ten, but about one magnetic run in fifty ended in another state."}, "notes": ["A learned potential took the relaxation's first steps, and DFT finished it. No distortion of lower symmetry was looked for, except any that an order of spins or orbitals brings, so the crystal may be unstable against one.", "The values with spin–orbit coupling rest on a further run, with no atom moved. All the others leave it out. In our tests on six compounds, our DFT code and VASP differed by 0.01 eV per atom on average in the coupling's effect on the formation energy.", "The hull is built from a list of measured and predicted phases of these elements, in the same method. Most of those were relaxed by a learned potential and then loosely by DFT, which in a few left the potential's cell as it was.", "In our tests the cohesive energies of 22 transition metals missed by 0.4 eV per atom on average, and a compound carries its elements' errors in proportion.", "The states at the Fermi level are averaged over about 0.1 eV.", "A label such as Pt1 counts that element's sites, in the structure's order.", "Our list of phases has no other structure of this formula, so none was compared."], "structure": {"cell": {"a": 4.648, "c": 10.713}, "sites": [["Sr", "2g", 0, 0.5, 0.2416], ["Pt", "1a", 0, 0, 0], ["Pt", "1b", 0.5, 0.5, 0], ["Pt", "2g", 0, 0.5, 0.6287], ["In", "1c", 0.5, 0.5, 0.5], ["Sb", "1d", 0, 0, 0.5], ["Sb", "2g", 0, 0.5, 0.874]], "relaxed_in": "r²SCAN", "before_relaxation": {"source": "a calculated one from the Alexandria database", "space_group": "P-4m2", "cell": {"a": 4.667, "c": 10.863}, "sites": [["Sr", "2g", 0, 0.5, 0.2405], ["Pt", "1a", 0, 0, 0], ["Pt", "1b", 0.5, 0.5, 0], ["Pt", "2g", 0, 0.5, 0.6307], ["In", "1c", 0.5, 0.5, 0.5], ["Sb", "1d", 0, 0, 0.5], ["Sb", "2g", 0, 0.5, 0.8736]]}}, "values": {"formation_energy_eV_per_atom": -0.866, "energy_above_hull_meV_per_atom": 18, "cohesive_energy_eV_per_atom": 4.5, "band_gap_eV": 0.0, "states_at_fermi_level_per_eV_per_atom": 0.49, "unenhanced_sommerfeld_coefficient_mJ_per_K2_per_mol_of_atoms": 1.16, "density_g_per_cm3": 10.3, "volume_Å3_per_atom": 23.14, "magnetic_order": "none", "formation_energy_with_spin_orbit_eV_per_atom": -0.834, "band_gap_with_spin_orbit_eV": 0.0, "states_at_fermi_level_with_spin_orbit_per_eV_per_atom": 0.48, "dimensions_of_bonding": 3, "is_polar": false, "nearest_neighbours_Å": {"Pt–Sb": 2.63, "Pt–In": 2.7, "Sr–Pt": 3.48}, "neighbours": {"Sr": "8 Pt (4 at 3.48 and 4 at 3.57 Å), 6 Sb (4 at 3.51 and 2 at 3.61 Å) and 2 In at 3.61 Å [1 more Sb at 3.94 Å]", "Pt1 and Pt2": "4 Sb at 2.69 Å, 4 Pt at 3.29 Å and 4 Sr at 3.48 Å", "Pt3": "3 Sb (1 at 2.63 and 2 at 2.70 Å), 2 In at 2.70 Å and 4 Sr at 3.57 Å", "In": "4 Pt at 2.70 Å, 4 Sb at 3.29 Å and 4 Sr at 3.61 Å [distorted cuboctahedron]", "Sb1": "4 Pt at 2.70 Å, 4 In at 3.29 Å and 4 Sr at 3.61 Å [distorted cuboctahedron]", "Sb2": "5 Pt (1 at 2.63 and 4 at 2.69 Å) and 4 Sr at 3.51 Å [1 more Sr at 3.94 Å]"}, "lowest_mixture_of_other_formulas": [{"formula": "SrPtSb", "space_group": "I4_1md", "share_of_atoms": 0.542, "formation_energy_eV_per_atom": -1.09, "structure_is_from": "Alexandria"}, {"formula": "Pt3In2Sb", "space_group": "Cmcm", "share_of_atoms": 0.3, "formation_energy_eV_per_atom": -0.605, "structure_is_from": "Alexandria"}, {"formula": "SrPt4Sb6", "space_group": "C2/c", "share_of_atoms": 0.127, "formation_energy_eV_per_atom": -0.691, "structure_is_by_analogy": true}, {"formula": "SrPt3", "space_group": "R-3m", "share_of_atoms": 0.031, "formation_energy_eV_per_atom": -0.782, "structure_is_from": "OQMD"}], "energy_above_that_mixture_meV_per_atom": 18}, "notes_on_the_results": {"notes": ["The formation energy is relative to fcc Sr (ferromagnetic in r²SCAN, unlike the real metal; the moments lower that metal by about 8 meV per Sr atom), fcc Pt, tetragonal In and rhombohedral Sb.", "No lower state came from starting with parallel or opposed spins."]}, "run_times": {"relaxation_and_ground_state": ["The learned potential PET-MAD, first guess at the structure, which DFT may not use (10 atoms): 11 s on 4 vCPUs (AMD EPYC).", "Our DFT code, r²SCAN single point, 7 runs (10 atoms): from 14 s (144 k-points, light settings) to 28 s (384 k-points) on 4 vCPUs (AMD EPYC), summing to 2.4 min.", "Our DFT code, r²SCAN single point, 3 runs (20 atoms, 72 k-points, spin-polarised, light settings): 16 to 27 s each on 16 vCPUs (AMD EPYC), summing to 65 s.", "Our DFT code, r²SCAN relaxation (10 atoms, 192 k-points, 5 steps): 13 s on 16 vCPUs (AMD EPYC).", "Our DFT code, r²SCAN single point with band energies (10 atoms, 196 k-points, bands at 111 k-points): 17 s on 16 vCPUs (AMD EPYC).", "Our DFT code, r²SCAN single point with density of states (10 atoms, 147 k-points, 1,176-point k-mesh for the density of states): 16 s on 16 vCPUs (AMD EPYC).", "Our DFT code, r²SCAN+SOC single point with density of states (10 atoms, 147 k-points, 1,176-point k-mesh for the density of states): 63 s on 16 vCPUs (Intel Xeon).", "Together these used 57 vCPU-minutes."]}}